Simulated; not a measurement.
{"title": "Selective deposition: a molecule's loss from a full layer of HexSH [hexanethiol] on bare Ru(0001), by heat", "notation": "A star marks what is bound to the surface. Where an atom or a bond is called the face's, it may be the layer's.", "scope": "Only a few sorts of loss were searched, and “the by-product” is whatever leaves the layer. The molecule's going back as it came isn't among them. What a scission leaves on the metal wasn't followed further. No other isomer of what leaves was searched.", "series": [{"series": "Selective deposition: a molecule's loss from a layer of HexSH [hexanethiol] on each surface, by heat", "what_changes": "the surface"}, {"series": "Selective deposition: a molecule's loss from a layer of each inhibitor on bare Ru(0001), by heat", "what_changes": "the inhibitor"}], "method": {"slab": "The slab was cut from the bulk crystal, with 4 atomic layers. The lowest 2 are held at the bulk's places. Its pattern was then repeated in a wider cell. It carries a layer of C₆H₁₃S from HexSH, held by S–Ru bonds (HexSH → C₆H₁₃S* + ½ H₂), with 9 in the cell, or 5.7 per nm². Learned potentials proposed that packing, and it's full by our own criterion. For each sort of loss up to three molecules were tried, from the half that the potential finds better held (or the nearest pairs, for a disulfide), and the easiest is given. A weaker one may go sooner, and the last ones later. For this record DFT relaxed all but the 50 held atoms of the slab's 280 (Ru₁₀₀C₅₄H₁₁₇S₉), in a periodic cell of 13.49 by 13.49 Å at 120° (1.57 nm²) that is 32.5 Å high.", "dft": "Plane-wave PAW DFT, with a cutoff of 510 eV (around which the plane waves fade out), a 2×2 mesh of k-points shifted from Γ by 0.5 and 0.5 of a step, Gaussian smearing of 0.2 eV and a dipole correction. Each gas is one molecule in a box, at the same cutoff. Structures were converged on r²SCAN+rVV10's own forces, to 0.03 eV/Å unless a doubt says otherwise, by our optimiser, in which a learned potential only chooses the next point. Each energy is then a single point with a search for lower electronic states, magnetic ones included. The values in optB88-vdW, rev-vdW-DF2 and RPBE are such single points on r²SCAN+rVV10's structures, and not those methods' own minima or saddles. RPBE has no dispersion term, so can put a state that dispersion binds, as it does a large adsorbed molecule, far too high.", "search_for_reactions": "The sorts of reaction were chosen by rule, from the molecule's groups and the face's sites. Each was searched with the potential PET-MAD (PET-MAD-S 1.6, learned from r²SCAN without spin), with D3(BJ) added, from many conformers at a few sites of each kind, by climbing from half-made bonds and by driving them. DFT followed the likeliest paths of the likeliest sorts, going by their tops and by how firmly their products are held. A product is its own path's unless its outcome says otherwise, and a lower one may lie at another site. A saddle has a negative curvature in DFT, and was followed down on both sides. No barrier was searched for between the layer and a path's own start. A lower path, or another reaction altogether, may exist.", "warnings": "The optimiser's points go through the program's interface for dynamics, which can warn of a trajectory's energy whenever the search jumps to an unrelated structure. A real change of electronic state at a given structure shows against its single point, and is then listed as a doubt.", "states": "All of these are r²SCAN+rVV10's, unless a key names another method. An atom's number is its place in the cell, and a bonded neighbour is any atom within about 1.3 times the sum of the covalent radii, which at a saddle can be a mere contact. Energies count from the surface before the step, with any arriving gas far away. An imaginary wavenumber is from DFT's curvature along a direction that the optimiser's model gave, so its size is a lower limit. The dipole is the whole cell's, and is positive where its positive end is on top. Lists of vibrations hold the other atoms still, and so can give a smaller imaginary one. Positions are those of the molecule and the atoms that hold it, with the vacuum along +z."}, "known_errors": ["This method's transition states missed our check against measurements: r²SCAN+rVV10 put 18 of 19, mostly of small molecules on silicon and metals, lower against the gas than experiments do, and was off by 0.38 eV on average (76% of their mean size, or 3.7 decades in a rate at 250 °C), and rev-vdW-DF2 by 0.30 eV (59%). A second check judged r²SCAN+rVV10's mean errors by pass marks that we fixed beforehand. Its measurements are mostly of small molecules, and its desorptions mostly of weakly bound ones, near 200 K. The 55 free-energy barriers to desorption from metals were 22% off, mostly too high, which passes, but is no better than guessing one value for all (rev-vdW-DF2 was 30% off, mostly too low, and misses). Without Au and Ag r²SCAN+rVV10's error is 32%, which would miss. The 31 on bare oxides and graphite were 18% off, which passes (rev-vdW-DF2 was 29% off, and misses). The 20 prefactors of desorption were 1.5 decades off, mostly too high, which only just passes, but is no better than guessing one value for all. The 16 free-energy barriers to a first reaction on metals were 26% off, mostly too low, which misses (rev-vdW-DF2 was 26% off, mostly too low, and misses). The 14 free-energy barriers to a layer's decomposition on metals were 51% off, mostly too high, which misses, and is no better than guessing one value for all (rev-vdW-DF2 was 50% off, and misses). The worst was four times too high, in a perfect layer that left its fragments no free site, and 3 more layers gave no value. The 10 chances that a precursor reacts at a collision were 4.2 decades off, too high in 8, which misses, and is no better than guessing one value for all (rev-vdW-DF2 was 4.0 decades off, too high in 8, and misses). About half of those references are our estimates from the dose that saturates a face, whereas the calculation is for its best site. The 12 chances that H₂ or CH₄ reacts at a collision with a metal were 1.6 decades off, too high in 12, which passes (rev-vdW-DF2 was 1.0 decades off, too high in 10, and passes). The 43 full layers' densities were 27% off, which misses. On metals the outcome was right for 42 of 43 molecules that react on heating, and 18 of 27 that leave whole, which misses. Another 5 of its slowest cases hadn't ended. No rate was checked for a precursor of Mo, Ru or Hf, on a native oxide, or for any precursor on a layer.", "Outside the rates, energies are electronic ones, extrapolated to no smearing, with no zero-point, thermal or entropy terms and no spin–orbit coupling. They hold for this slab and coverage, and the slab's size wasn't varied for this case.", "The layer is one small, perfect patch, and its neighbours' rearranging adds noise to every energy. A molecule beside a gap, a step or an earlier loss may go much sooner. One that has made further bonds to the face or to its neighbours, which this layer leaves out, may go much later.", "These are calculated steps on ideal slabs, and no forecast of whether or where a film grows, even where the methods agree. A rule that we built on such steps called 22 of 50 published cases of selective deposition rightly (44%), where always saying “no selectivity” gets 25."], "doubts": ["Some of these results are doubtful; see the notes after them."], "reactions": [{"sort": "S–C scission", "equation": "C₆H₁₃S* → C₆H₁₃* + S*", "reacting_bonds": {"where_the_path's_search_began": "with the C brought to a Ru atom bonded to nine Ru and one S, for the first molecule that was tried", "bonds_to_break": ["S227–C226"], "pairs_that_the_search_drew_together": ["C226–Ru92"]}, "outcome": "One saddle was found on the path. DFT relaxed another start to a lower form of the product than the path's end, and that gives the reaction energy. This path wasn't joined to it.", "values": [{"quantity": "energy of the highest saddle, from the surface before it", "eV": {"r²SCAN+rVV10": 0.78, "optB88-vdW": 0.65, "rev-vdW-DF2": 0.67, "RPBE": 0.89}, "agreement": "The slab's 3 methods with dispersion agree on the sign, and span 0.13 eV, or 17% of r²SCAN+rVV10's value. RPBE, without dispersion, has the same sign as r²SCAN+rVV10."}, {"quantity": "reaction energy with all the products on the surface, from the surface before it", "eV": {"r²SCAN+rVV10": 0.09, "optB88-vdW": 0.12, "rev-vdW-DF2": 0.09, "RPBE": 0.7}, "agreement": "The slab's 3 methods with dispersion agree on the sign, and span 0.03 eV, about a value near zero. RPBE, without dispersion, has the same sign as r²SCAN+rVV10."}], "states": [{"state": "the path's start", "is": "a minimum", "energy_eV": 0.0, "lengths_Å": {"S227–C226": 1.87, "C226–Ru92": 3.35}}, {"state": "the saddle", "is": "a saddle", "energy_eV": 0.78, "lengths_Å": {"S227–C226": 2.46, "C226–Ru92": 2.71}, "imaginary_wavenumber_per_cm": 160, "bonded_neighbours_Å": {"Ru92": "S227 2.31, 9 Ru at 2.69 to 2.75", "C226": "H240 1.09, H239 1.09, C225 1.51", "S227": "Ru91 2.28, Ru87 2.28, Ru92 2.31"}, "bader_charges_e": {"Ru92": 0.13, "C226": -0.15, "S227": -0.46}, "work_function_eV": 2.85, "dipole_e_Å": 1.99}, {"state": "the path's end", "is": "a minimum", "energy_eV": 0.45, "lengths_Å": {"S227–C226": 2.87, "C226–Ru92": 2.24}, "bonded_neighbours_Å": {"Ru92": "C226 2.24, S227 2.28, 9 Ru at 2.71 to 3.03", "C226": "H240 1.09, H239 1.09, C225 1.53, Ru92 2.24", "S227": "Ru91 2.25, Ru87 2.26, Ru92 2.28"}, "bader_charges_e": {"Ru92": 0.25, "C226": -0.17, "S227": -0.48}, "work_function_eV": 2.93, "dipole_e_Å": 1.92}, {"state": "the products together on the surface", "bonded_neighbours_Å": {"Ru92": "C226 2.19, S227 2.29, 9 Ru at 2.62 to 2.84", "C226": "H239 1.10, H240 1.12, C225 1.53, Ru92 2.19", "S227": "Ru87 2.28, Ru92 2.29, Ru91 2.32"}, "bader_charges_e": {"Ru92": 0.23, "C226": -0.23, "S227": -0.53}, "work_function_eV": 2.92, "dipole_e_Å": 1.92}], "vibrations_at_its_top": {"method": "r²SCAN+rVV10, harmonic, with imaginary wavenumbers written as negative", "moving_atoms": "CH2RuS", "zero_point_energy_less_the_reactants_eV": -0.06, "wavenumbers_per_cm": [3165, 3069, 1426, 1043, 902, 692, 595, 403, 298, 269, 240, 219, 164, 152, -89]}, "positions_Å": {"the saddle": "Ru87 6.73 5.47 12.29; Ru91 8.08 7.78 12.29; Ru92 5.40 7.79 12.52; C225 5.83 7.78 16.47; C226 5.14 8.21 15.19; S227 6.90 6.92 14.05; H239 4.12 7.84 15.08; H240 5.22 9.27 14.98", "the products together on the surface": "Ru87 6.74 5.49 12.28; Ru91 8.07 7.77 12.31; Ru92 5.40 7.84 12.58; C225 5.54 9.21 15.58; C226 4.65 8.75 14.43; S227 6.85 6.88 14.07; H239 4.05 7.89 14.74; H240 3.87 9.54 14.30"}}, {"sort": "loss of an alkene", "equation": "C₆H₁₃S* → C₆H₁₂ + SH*", "reacting_bonds": {"where_the_path's_search_began": "with a hydrogen going to an S atom bonded to one C and three Ru, for the third molecule that was tried", "bonds_to_form": ["H177–S167"], "bonds_to_break": ["S167–C166", "C165–H177"]}, "outcome": "Two saddles were found on the path.", "doubts": ["Some of these results are doubtful; see the notes after them."], "values": [{"quantity": "energy of the highest saddle, from the surface before it", "eV": {"r²SCAN+rVV10": 1.73, "optB88-vdW": 1.65, "rev-vdW-DF2": 1.64, "RPBE": 1.89}, "agreement": "The slab's 3 methods with dispersion agree on the sign, and span 0.09 eV, or 5% of r²SCAN+rVV10's value. RPBE, without dispersion, has the same sign as r²SCAN+rVV10."}, {"quantity": "reaction energy with all the products on the surface, from the surface before it", "eV": {"r²SCAN+rVV10": 1.37, "optB88-vdW": 1.3, "rev-vdW-DF2": 1.32, "RPBE": 1.31}, "agreement": "The slab's 3 methods with dispersion agree on the sign, and span 0.07 eV, or 5% of r²SCAN+rVV10's value. RPBE, without dispersion, has the same sign as r²SCAN+rVV10."}, {"quantity": "reaction energy with the by-product in the gas, from the surface before it", "eV": {"r²SCAN+rVV10": 1.92, "optB88-vdW": 2.08, "rev-vdW-DF2": 1.79, "RPBE": 0.07}, "agreement": "The slab's 3 methods with dispersion agree on the sign, and span 0.29 eV, or 15% of r²SCAN+rVV10's value. RPBE, without dispersion, has the same sign as r²SCAN+rVV10."}, {"quantity": "desorption energy of the by-product, which includes the surface's relaxation afterwards, with no barrier searched for", "eV": {"r²SCAN+rVV10": 0.55, "optB88-vdW": 0.78, "rev-vdW-DF2": 0.46, "RPBE": -1.24}, "agreement": "The slab's 3 methods with dispersion agree on the sign, and span 0.32 eV, or 58% of r²SCAN+rVV10's value. RPBE, without dispersion, has the opposite sign to r²SCAN+rVV10."}], "notes": ["Where two minima follow each other on the path, the saddle between them wasn't located. They can differ in conformation or in bonding."], "states": [{"state": "saddle 2", "is": "a saddle", "energy_eV": 1.73, "lengths_Å": {"H177–S167": 1.6, "S167–C166": 3.2, "C165–H177": 1.39}, "angles_deg": {"C166–S167–H177": 34, "C165–H177–S167": 160}, "imaginary_wavenumber_per_cm": 872, "bonded_neighbours_Å": {"C165": "H178 1.10, H177 1.39, C166 1.38, C164 1.51", "C166": "H180 1.08, H179 1.08, C165 1.38", "S167": "H177 1.60, Ru96 2.29, Ru100 2.30, Ru80 2.32", "H177": "C165 1.39, S167 1.60"}, "bader_charges_e": {"C165": -0.09, "C166": -0.08, "S167": -0.57, "H177": 0.17}, "work_function_eV": 2.74, "dipole_e_Å": 2.06, "other_bonds_since_the_reactants": "Ru90–S107 formed"}, {"state": "the path's end", "is": "a minimum", "energy_eV": 1.37, "lengths_Å": {"H177–S167": 1.38, "S167–C166": 3.22, "C165–H177": 2.78}, "bonded_neighbours_Å": {"C165": "H178 1.09, C166 1.33, C164 1.49", "C166": "H179 1.09, H180 1.09, C165 1.33", "S167": "H177 1.38, Ru96 2.31, Ru100 2.31, Ru80 2.34", "H177": "S167 1.38"}, "bader_charges_e": {"C165": -0.06, "C166": -0.05, "S167": -0.43, "H177": 0.01}, "work_function_eV": 2.73, "dipole_e_Å": 2.07, "other_bonds_since_the_reactants": "Ru90–S107 formed"}, {"state": "the surface after the step", "is": "a minimum", "lengths_Å": {"H177–S167": 1.38}, "bonded_neighbours_Å": {"S167": "H177 1.38, Ru96 2.33, Ru80 2.33, Ru100 2.36", "H177": "S167 1.38"}, "bader_charges_e": {"S167": -0.43, "H177": -0.03}, "work_function_eV": 2.77, "dipole_e_Å": 2.04, "other_bonds_since_the_reactants": "Ru90–S107 formed"}], "notes_on_the_results": {"doubts": ["By the surface after the step, Ru90–S107 formed too. The energies include that.", "Another proposed path, which might be lower, came to nothing in DFT. What stays took another site."]}}], "rates": {"about": "Rates are by transition-state theory, from each named method's energies on r²SCAN+rVV10's structures, with a value for each temperature. The spread is the range of the methods' logarithms. rev-vdW-DF2 and optB88-vdW are close kin, so their agreement shows little. Gases are ideal, with their translation, rigid rotation, symmetry number and spin. Calculated vibrations are r²SCAN+rVV10's harmonic ones, of the whole molecule and of the surface's light atoms that it engages. A small imaginary one counts as real, and any under 50 cm⁻¹ is raised to that. Estimated vibrations come from a rule of ours, which turns a gas's rigid motions into soft vibrations and is fitted to calculated ones, so their prefactors are only typical ones. On 919 calculated states, most of them outside that fit, it misses the free energy's thermal part by 12% on average (about 13-fold in a rate at 280 °C), and by far more with bulky ligands, so it's shifted to match a like calculated state where there is one. Every site is taken to cover 0.2 nm², to match the calculated one, to ignore its neighbours and to trap each molecule that strikes it while it's empty. Desorption follows from that by detailed balance. “At once” marks a constant over kT/h, about 10¹³ s⁻¹, where this theory fails and no spread is given. A reaction's rate is how fast an unreacted site is converted for good, if that were its only reaction. A product can fall back until its by-product leaves, or until a further step uses it up, which is assumed to take a second. Only the time that a site spends unreacted is counted, so a rate can exceed that step's. A layer's group that leaves as a molecule counts as lost only once it's in the gas. Tunnelling, other conformers and a weakly bound molecule's free gliding are left out, so the spread isn't the whole error. These are single steps on an ideal face, and not rates of growth.", "celsius": [150, 250, 350, 450], "reactions": [{"equation": "C₆H₁₃S* → C₆H₁₃* + S*", "note": "By r²SCAN+rVV10 at 150 °C its product mostly falls back, so its rate rests on the assumed further step, and would be higher if that is quicker, as when its parts move apart on the metal or one of them desorbs.", "vibrations": "calculated and estimated", "over_its_transition_state": {"log10_prefactor_per_second_at_250_C": 13.2, "arrhenius_activation_energy_eV_at_250_C": {"r²SCAN+rVV10": 0.76, "rev-vdW-DF2": 0.64, "optB88-vdW": 0.63}, "log10_rate_constant_per_second": {"r²SCAN+rVV10": [4.2, 5.9, 7.1, 7.9], "rev-vdW-DF2": [5.6, 7.0, 8.0, 8.7], "optB88-vdW": [5.7, 7.2, 8.1, 8.8], "spread": [1.5, 1.3, 1.0, 0.9]}}, "log10_reverse_rate_constant_per_second": {"r²SCAN+rVV10": [4.6, 6.3, 7.5, 8.3], "rev-vdW-DF2": [6.0, 7.4, 8.4, 9.1], "optB88-vdW": [6.6, 7.9, 8.8, 9.5], "spread": [2.0, 1.6, 1.3, 1.2]}, "log10_rate_of_first_reaching_its_product_per_site_per_second": {"r²SCAN+rVV10": [4.2, 5.9, 7.1, 7.9], "rev-vdW-DF2": [5.6, 7.0, 8.0, 8.7], "optB88-vdW": [5.7, 7.2, 8.1, 8.8], "spread": [1.5, 1.3, 1.0, 0.9]}, "log10_rate_per_site_per_second_if_it_were_the_only_reaction": {"r²SCAN+rVV10": [-0.4, -0.4, -0.4, -0.4], "rev-vdW-DF2": [-0.5, -0.4, -0.4, -0.4], "optB88-vdW": [-0.8, -0.7, -0.7, -0.6], "spread": [0.4, 0.3, 0.3, 0.2]}}, {"equation": "C₆H₁₃S* → C₆H₁₂ + SH*", "vibrations": "estimated", "over_its_transition_state": {"log10_prefactor_per_second_at_250_C": 13.2, "arrhenius_activation_energy_eV_at_250_C": {"r²SCAN+rVV10": 1.65, "rev-vdW-DF2": 1.56, "optB88-vdW": 1.57}, "log10_rate_constant_per_second": {"r²SCAN+rVV10": [-6.5, -2.7, -0.2, 1.7], "rev-vdW-DF2": [-5.4, -1.8, 0.6, 2.3], "optB88-vdW": [-5.5, -1.9, 0.5, 2.3], "spread": [1.1, 0.9, 0.8, 0.6]}}, "log10_reverse_rate_constant_per_second": {"r²SCAN+rVV10": [9.2, 10.0, 10.6, 11.0], "rev-vdW-DF2": [9.8, 10.5, 11.0, 11.3], "optB88-vdW": [9.4, 10.2, 10.7, 11.1], "spread": [0.6, 0.5, 0.4, 0.3]}, "desorption_of_its_by_product": {"log10_rate_constant_per_second": {"r²SCAN+rVV10": [12.0, "at once", "at once", "at once"], "rev-vdW-DF2": ["at once", "at once", "at once", "at once"], "optB88-vdW": [9.2, 10.9, 12.1, 12.8]}}, "log10_rate_per_site_per_second_if_it_were_the_only_reaction": {"r²SCAN+rVV10": [-6.5, -2.7, -0.2, 1.7], "rev-vdW-DF2": [-5.4, -1.8, 0.6, 2.3], "optB88-vdW": [-5.9, -2.0, 0.5, 2.3], "spread": [1.1, 0.9, 0.8, 0.6]}}]}, "notes_on_the_results": {"doubts": ["The layer is crowded, in that its weakest molecule gains 0.8 eV less than a lone one in r²SCAN+rVV10. Any one molecule's loss can relieve that, so a fast loss may only thin the layer.", "In C₆H₁₃S* → C₆H₁₃* + S* nothing was followed to the gas. Its products were reached by no joined path, and may still lie far above their lowest places. So the molecule may decompose nearly as fast as it crosses that top."]}, "run_times": ["r²SCAN+rVV10 relaxation, with the learned potential PET-MAD choosing the steps, 4 runs (262 to 280 atoms): 228 to 1,373 s each on 16 vCPUs (AMD EPYC).", "r²SCAN+rVV10 single point, with a search for lower electronic states, 13 runs (262 to 280 atoms): 2,287 to 9,140 s each on 16 vCPUs (AMD EPYC, Intel Xeon).", "search for the step's paths with the learned potential PET-MAD and D3(BJ), 2 runs (280 atoms): 1,707 to 7,838 s each on 32 vCPUs (Intel Xeon).", "r²SCAN+rVV10 search for saddles and their ends in the DFT code, with the learned potential PET-MAD choosing the steps, 2 runs (280 atoms): 4,839 to 14,310 s each on 16 vCPUs (AMD EPYC).", "rev-vdW-DF2 single point, with a search for lower electronic states, 2 runs (280 atoms): 995 to 1,318 s each on 16 vCPUs (AMD EPYC, Intel Xeon).", "optB88-vdW single point, with a search for lower electronic states (280 atoms): 1,014 s on 16 vCPUs (AMD EPYC).", "RPBE single point, with a search for lower electronic states, 2 runs (280 atoms): 957 to 1,410 s each on 16 vCPUs (AMD EPYC).", "rev-vdW-DF2 single points on 2 structures in the DFT code, with a search for lower electronic states (280 atoms): 2,205 s on 16 vCPUs (AMD EPYC).", "optB88-vdW single points on 2 structures in the DFT code, with a search for lower electronic states (280 atoms): 1,957 s on 16 vCPUs (AMD EPYC).", "RPBE single points on 2 structures in the DFT code, with a search for lower electronic states (280 atoms): 6,590 s on 16 vCPUs (Intel Xeon).", "r²SCAN+rVV10 relaxation of a molecule in the DFT code, with the learned potential PET-MAD choosing the steps (18 atoms): 63 s on 8 vCPUs (Intel Xeon).", "r²SCAN+rVV10 single point of a molecule in the DFT code, with a search for lower electronic states (18 atoms): 196 s on 8 vCPUs (Intel Xeon).", "rev-vdW-DF2 single point of a molecule in the DFT code, with a search for lower electronic states (18 atoms): 44 s on 8 vCPUs (Intel Xeon).", "optB88-vdW single point of a molecule in the DFT code, with a search for lower electronic states (18 atoms): 52 s on 8 vCPUs (Intel Xeon).", "RPBE single point of a molecule in the DFT code, with a search for lower electronic states (18 atoms): 29 s on 8 vCPUs (Intel Xeon).", "rev-vdW-DF2 single points on 4 structures in the DFT code, with a search for lower electronic states (280 atoms): 4,906 s on 16 vCPUs (Intel Xeon).", "optB88-vdW single points on 4 structures in the DFT code, with a search for lower electronic states (280 atoms): 4,873 s on 16 vCPUs (AMD EPYC).", "RPBE single points on 4 structures in the DFT code, with a search for lower electronic states (280 atoms): 4,885 s on 16 vCPUs (Intel Xeon).", "r²SCAN+rVV10 force constants by finite differences in the DFT code, 2 runs (280 atoms): 2,246 to 7,897 s each on 16 vCPUs (AMD EPYC, Intel Xeon).", "a run of the DFT code that needed more memory (280 atoms): 1,378 s on 16 vCPUs (Intel Xeon).", "optB88-vdW single point, with a search for lower electronic states (280 atoms): 552 s on 32 vCPUs (Intel Xeon)."]}